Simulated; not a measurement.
{"formula": "LaOBr", "space_group": "P4/nmm", "property": "Seebeck coefficient against doping and temperature", "of": {"carriers": "holes"}, "method": {"name": "Boltzmann equation at a constant relaxation time, on HSE06's bands with spin–orbit coupling, as our own script fitted them to its levels and r²SCAN's", "program": "The DFT code and BoltzTraP2 26.3.1", "known_error": "In our only tests with gaps over 1 eV in r²SCAN, on three oxides and TiCoSb, whose gaps reach 2.2 eV, it fell short of all 14 measured coefficients, typically by a third."}, "notes": ["BoltzTraP2 interpolated the bands from 100 k-points that symmetry leaves distinct, and misses further points near the edges by about 2 meV.", "Each mass is that of one parabolic band with as many holes and the same conductivity or Seebeck coefficient.", "The values without an axis are for grains of all orientations side by side.", "While one sign of carrier conducts, the coefficient depends on how the relaxation time changes with energy, and not on its length. The second set of values has scattering in proportion to the density of states, which in doped crystals missed measurements by more, nearly always falling short, and sometimes had the wrong sign.", "Doping only moves the Fermi level in the static crystal's bands, which is crude at 10²¹ per cm³. Phonon drag and polarons are left out, and whether the crystal can be so doped or so heated isn't calculated.", "The remaining notes are on the crystal's structure and ground state.", "The gap in r²SCAN is typically 20 to 30% too narrow, by our tests."], "caution": "Some of these results are doubtful; see the notes after them.", "structure": {"origin_choice": 2, "cell": {"a": 4.142, "c": 7.647}, "sites": [["La", "2c", 0.25, 0.25, 0.1572], ["O", "2a", 0.75, 0.25, 0], ["Br", "2c", 0.25, 0.25, 0.6427]], "relaxed_in": "r²SCAN", "starting_structure": "a measured one from the Crystallography Open Database"}, "values": {"net_doping_per_cm3": [1e+18, 1e+19, 1e+20, 1e+21], "seebeck_coefficient_microvolt_per_K": {"300 K": [567, 374, 210, 89], "600 K": [709, 511, 319, 149], "900 K": [771, 573, 376, 190]}, "seebeck_coefficient_with_scattering_by_density_of_states_microvolt_per_K": {"300 K": [437, 246, 99, 45], "600 K": [590, 393, 211, 88], "900 K": [674, 476, 284, 124]}, "seebeck_coefficient_by_axis_microvolt_per_K": {"a": {"300 K": [558, 365, 205, 91], "600 K": [708, 511, 320, 152], "900 K": [772, 573, 377, 191]}, "c": {"300 K": [588, 393, 219, 85], "600 K": [710, 512, 318, 144], "900 K": [769, 571, 374, 189]}}, "conductivity_over_relaxation_time_1e18_per_ohm_m_s": {"300 K": [0.019, 0.18, 1.7, 15], "600 K": [0.016, 0.16, 1.6, 15], "900 K": [0.014, 0.14, 1.4, 13]}, "conductivity_over_relaxation_time_by_axis_1e18_per_ohm_m_s": {"a": {"300 K": [0.019, 0.19, 1.7, 15], "600 K": [0.016, 0.16, 1.5, 15], "900 K": [0.014, 0.14, 1.4, 13]}, "c": {"300 K": [0.017, 0.17, 1.7, 16], "600 K": [0.016, 0.16, 1.6, 15], "900 K": [0.014, 0.14, 1.4, 13]}}, "fermi_level_below_the_valence_band_top_eV": {"300 K": [-0.09, -0.03, 0.04, 0.16], "600 K": [-0.27, -0.15, -0.03, 0.13], "900 K": [-0.47, -0.29, -0.11, 0.1]}, "conductivity_mass_in_electron_masses": {"300 K": [1.5, 1.5, 1.7, 1.8], "600 K": [1.8, 1.8, 1.8, 1.9], "900 K": [2.0, 2.0, 2.0, 2.1]}, "seebeck_mass_in_electron_masses": {"300 K": [1.8, 1.8, 2.3, 3.1], "600 K": [2.7, 2.7, 2.8, 3.0], "900 K": [2.9, 2.9, 2.9, 2.9]}, "highest_power_factor_over_relaxation_time_1e10_W_per_m_K2_s": {"300 K": 12, "600 K": 32, "900 K": 49}, "doping_at_that_power_factor_per_cm3": {"300 K": 9e+20, "600 K": 1e+21, "900 K": 1e+21}, "seebeck_coefficient_at_that_power_factor_microvolt_per_K": {"300 K": 94, "600 K": 149, "900 K": 190}, "with_a_coefficient_of_at_least_100_microvolt_per_K": {"highest_power_factor_over_relaxation_time_1e10_W_per_m_K2_s": {"300 K": 12}, "doping_at_that_power_factor_per_cm3": {"300 K": 8e+20}, "seebeck_coefficient_at_that_power_factor_microvolt_per_K": {"300 K": 102}}, "gap_of_these_bands_eV": 5.13}, "ground_state": {"method": "r²SCAN", "program": "dft", "energy_above_hull_meV_per_atom": 0, "magnetic_order": "none"}, "notes_on_the_results": {"notes": ["The bands are r²SCAN's, corrected by a fit to HSE06's own levels at 70 k-points. Near the edges the fit misses a point that is left out of it by about 7 meV, on average.", "The bands have a gap of 5.13 eV, against a gap of 4.15 eV in r²SCAN with spin–orbit coupling. HSE06 places f bands only roughly, so these results would be unreliable if the narrow f bands of La lay near a band edge, which this calculation doesn't tell.", "Within 0.3 eV of their top, the valence bands have maxima at Γ (one valley) and at Γ (one valley, 0.07 eV lower).", "The highest power factor is sought among the dopings of 10¹⁷ to 10²¹ per cm³ that give the coefficient the carriers' own sign, and leave the Fermi level within 0.5 eV of the gap. At 600 and 900 K it is still rising at one of those limits. At 300 K its coefficient is under 100 μV/K in size, so the carriers' own conduction of heat would leave a poor thermoelectric."]}, "run_times": {"this_property": ["r²SCAN+SOC single point with band energies, 4 runs (6 atoms, 64 k-points): from 16 s (bands at 7 k-points) to 27 s (bands at 40 k-points) on 4 vCPUs (Intel Xeon), summing to 80 s.", "r²SCAN+SOC single point with band energies (6 atoms, 64 k-points, bands at 69 k-points): 11 s on 16 vCPUs (Intel Xeon).", "Gaussian-process model of a hybrid's correction to the bands, 4 runs: 1 to 2 s each on 4 vCPUs (AMD EPYC), summing to 7 s.", "HSE06+SOC single point with band energies, 3 runs (6 atoms, 75 k-points, light settings): from 69 s (bands at 22 k-points) to 2.0 min (bands at 18 k-points) on 16 vCPUs (Intel Xeon), summing to 5.1 min.", "BoltzTraP2, band interpolation and Boltzmann transport (6 atoms, 9 bands, 100 irreducible k-points): 6 s on 4 vCPUs (AMD EPYC).", "BoltzTraP2, band interpolation and search for valleys (6 atoms, 9 bands, 100 irreducible k-points): 2 s on 4 vCPUs (AMD EPYC).", "Together these used 91 vCPU-minutes."]}}